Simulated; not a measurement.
{"formula": "KZn(BH4)Cl2", "space_group": "P2_1/m", "property": "Seebeck coefficient against doping and temperature", "of": {"carriers": "electrons"}, "method": {"name": "Boltzmann equation at a constant relaxation time, on r²SCAN's bands with spin–orbit coupling", "program": "The DFT code and BoltzTraP2 26.3.1", "known_error": "In our only tests with gaps over 1 eV in r²SCAN, on three oxides and TiCoSb, whose gaps reach 2.2 eV, it fell short of all 14 measured coefficients, typically by a third. Our checks add no k-points between the lines that a note describes, so a value can occasionally be off by several times what they show, above all where many bands cross near an edge, as in a supercell."}, "notes": ["Each mass is that of one parabolic band with as many electrons and the same conductivity or Seebeck coefficient.", "The values without an axis are for grains of all orientations side by side. In so low a symmetry the axes are the conductivity's principal ones, which are found anew at each doping and temperature.", "While one sign of carrier conducts, the coefficient depends on how the relaxation time changes with energy, and not on its length. The second set of values has scattering in proportion to the density of states, which in doped crystals missed measurements by more, nearly always falling short, and sometimes had the wrong sign.", "The highest power factor is sought among the dopings of 10¹⁷ to 10²¹ per cm³ that give the coefficient the carriers' own sign, and leave the Fermi level within 0.5 eV of the gap.", "Doping only moves the Fermi level in the static crystal's bands, which is crude at 10²¹ per cm³. Phonon drag and polarons are left out, and whether the crystal can be so doped or so heated isn't calculated.", "The remaining notes are on the crystal's structure and ground state.", "The gap in r²SCAN is typically 20 to 30% too narrow, by our tests."], "values": {"net_doping_per_cm3": [1e+18, 1e+19, 1e+20, 1e+21], "seebeck_coefficient_microvolt_per_K": {"300 K": [-435, -242, null, -29], "600 K": [-527, -331, -151, -55], "900 K": [-586, -389, -203, -79]}, "seebeck_coefficient_with_scattering_by_density_of_states_microvolt_per_K": {"300 K": [-388, -198, -53, 7], "600 K": [-474, -278, -101, 8], "900 K": [-523, -326, -138, -1]}, "seebeck_coefficient_by_axis_microvolt_per_K": {"best conducting": {"300 K": [-436, -243, -86, null], "600 K": [-528, -332, null, null], "900 K": [-587, -390, null, null]}, "second": {"300 K": [-435, -242, null, null], "600 K": [-527, -331, null, null], "900 K": [null, null, null, null]}, "third": {"300 K": [-434, -241, -84, null], "600 K": [-525, -329, -148, null], "900 K": [-582, -385, null, null]}}, "conductivity_over_relaxation_time_1e18_per_ohm_m_s": {"300 K": [0.043, 0.43, 4.0, null], "600 K": [0.041, 0.4, null, null], "900 K": [0.037, null, null, null]}, "conductivity_over_relaxation_time_by_axis_1e18_per_ohm_m_s": {"best conducting": {"300 K": [0.048, 0.48, 4.6, null], "600 K": [0.046, 0.46, null, null], "900 K": [0.042, 0.42, null, null]}, "second": {"300 K": [0.047, 0.47, 4.4, null], "600 K": [0.044, 0.44, null, null], "900 K": [null, null, null, null]}, "third": {"300 K": [0.034, 0.34, 3.2, null], "600 K": [0.032, 0.32, 3.0, null], "900 K": [0.029, 0.29, null, null]}}, "fermi_level_above_the_conduction_band_bottom_eV": {"300 K": [-0.07, 0.0, 0.11, 0.43], "600 K": [-0.19, -0.07, 0.09, 0.41], "900 K": [-0.33, -0.15, 0.05, 0.39]}, "conductivity_mass_in_electron_masses": {"300 K": [0.65, 0.66, 0.7, null], "600 K": [0.7, 0.7, null, null], "900 K": [0.76, null, null, null]}, "seebeck_mass_in_electron_masses": {"300 K": [0.64, 0.64, null, 0.97], "600 K": [0.65, 0.65, 0.66, 0.93], "900 K": [0.68, 0.69, 0.71, 0.91]}, "highest_power_factor_over_relaxation_time_1e10_W_per_m_K2_s": {"300 K": null, "600 K": null, "900 K": null}, "doping_at_that_power_factor_per_cm3": {"300 K": null, "600 K": null, "900 K": null}, "seebeck_coefficient_at_that_power_factor_microvolt_per_K": {"300 K": null, "600 K": null, "900 K": null}, "gap_of_these_bands_eV": 5.69}, "structure": {"cell": {"a": 6.414, "b": 6.007, "c": 8.331, "beta": 103.99}, "sites": [["K", "2e", 0.0031, 0.25, 0.2756], ["Zn", "2e", 0.4917, 0.25, 0.6681], ["B", "2e", 0.7196, 0.25, 0.9087], ["H", "2e", 0.6386, 0.25, 0.0247], ["H", "2e", 0.9125, 0.25, 0.9356], ["H", "4f", 0.3414, 0.5761, 0.1722], ["Cl", "2e", 0.1441, 0.25, 0.6645], ["Cl", "2e", 0.5571, 0.25, 0.4162]], "relaxed_in": "r²SCAN", "starting_structure": "a calculated one from the Materials Project"}, "ground_state": {"method": "r²SCAN", "program": "dft", "energy_above_hull_meV_per_atom": 25, "magnetic_order": "none"}, "notes_on_the_results": {"notes": ["The bands have a gap of 5.69 eV, against a gap of 5.69 eV without spin–orbit coupling.", "Within 0.3 eV of their bottom, the conduction bands have minima at Γ (one valley).", "The sums count the calculated bands' states within 1.2 eV of the band edges, with BoltzTraP2's limit on the Fermi function's argument (fd._FD_XMAX) set to 60. For the second set, our script finds the mean squared velocity at each energy in bins of 0.005 meV, on up to eight randomly shifted k-meshes.", "BoltzTraP2 interpolated the bands from 1,882 k-points that symmetry leaves distinct, and misses further points near the edges by about 1 meV. The crystal's lattice planes lie up to 8.1 Å apart, so each k-point near a band edge was put on a line of 16 across the zone, at right angles to those planes. As a check, the sums were repeated with lines of half as many, and with a Fourier series that is smoother from one line to the next, each time with other random shifts. That changes the given tables of Seebeck coefficients and conductivities by 5% or less, with a coefficient's size taken as at least 86 μV/K and at most 500. Any that it changes by over 5%, or doesn't give, is null, as is an axis's coefficient wherever its conductivity is. So is any mass or power factor that rests on one, or itself changes by over 10%, or whose best doping isn't settled."]}, "run_times": {"this_property": ["r²SCAN+SOC single point with band energies, 3 runs (18 atoms, 36 k-points): from 11 s (bands at 40 k-points) to 36 s (bands at 146 k-points) on 16 vCPUs, summing to 68 s.", "r²SCAN+SOC single point with band energies, 7 runs (18 atoms, 36 k-points): from 51 s to 3.0 min (both of those: bands at 243 k-points) on 16 vCPUs (Intel Xeon), summing to 11 min.", "BoltzTraP2, band interpolation and Boltzmann transport, 3 runs (18 atoms, 14 bands): from 21 s (946 irreducible k-points) to 30 s (1,882 irreducible k-points) on 4 vCPUs (AMD EPYC), summing to 72 s.", "BoltzTraP2, band interpolation and search for valleys (18 atoms, 14 bands, 189 irreducible k-points): 3 s on 4 vCPUs (AMD EPYC).", "Together these used 3.4 vCPU-hours."]}}